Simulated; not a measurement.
{"formula": "InVSbF6", "space_group": "P3", "property": "effective masses", "method": {"name": "r²SCAN+U+rVV10 without spin–orbit coupling or phonons, as the bare bands' conductivity masses, averaged over each edge's carriers at 300 K", "program": "The DFT code and BoltzTraP2 26.3.1"}, "notes": ["A carrier's mass is the harmonic mean over directions.", "The distance to the next band is the least at one k-point, among the states within 0.1 eV of the edge.", "A density-of-states mass is that of one band with both spins which would hold as many carriers.", "Spin–orbit coupling on its heavy atoms can change the masses markedly.", "The moments are held in their order, which a real crystal may have lost at 300 K. Another order, even of nearly the same energy, can halve or double a heavy mass.", "These masses can depend strongly on the U, and with the same U two codes differed by a quarter in one of our tests. Real carriers in such a crystal may hop as small polarons, which are left out.", "Coordinates of k are in the reciprocal axes of the conventional cell.", "The remaining notes are on the crystal's structure and ground state.", "In our tests on five chlorides and bromides, the gap in r²SCAN with a U was up to 1.5 eV too narrow. We have tested no fluoride, whose gap may be several eV too narrow.", "With spin–orbit coupling a gap in r²SCAN+U+rVV10 is usually too narrow, so it needn't be nearer the real one than the gap without.", "r²SCAN+U+rVV10 can choose the wrong magnetic order, or give one to a crystal that really has none."], "caution": "Some of these results are doubtful; see the notes after them.", "values": {"electron_mass_mₑ": 0.82, "electron_masses_by_direction_mₑ": {"in the ab plane": 0.78, "along c": 0.94}, "electron_density_of_states_mass_mₑ": 0.9, "effective_density_of_conduction_states_at_300_K_per_cm3": 2.1e+19, "conduction_bottom_at": "near k = (0.33, 0.33, 0.02)", "distance_to_the_next_conduction_band_of_its_spin_eV": 0.88, "distance_to_the_conduction_bottom_of_the_other_spin_eV": 0.04, "hole_mass_mₑ": 17, "hole_masses_by_direction_mₑ": {"in the ab plane": 31, "along c": 9.3}, "hole_density_of_states_mass_mₑ": 7.5, "effective_density_of_valence_states_at_300_K_per_cm3": 5.1e+20, "valence_top_at": "A", "distance_to_the_next_valence_band_of_its_spin_eV": 0.0, "distance_to_the_valence_top_of_the_other_spin_eV": 1.22}, "structure": {"cell": {"a": 5.854, "c": 4.896}, "sites": [["In", "1a", 0, 0, 0], ["V", "1b", "1/3", "2/3", 0.5442], ["Sb", "1c", "2/3", "1/3", 0.4582], ["F", "3d", 0.0687, 0.7336, 0.3378], ["F", "3d", 0.4564, 0.0412, 0.7321]], "relaxed_in": "r²SCAN+U+rVV10 (U = 1 eV on V)", "starting_structure": "a calculated one from the Alexandria database"}, "ground_state": {"method": "r²SCAN+U+rVV10", "program": "dft", "energy_above_hull_meV_per_atom": 248, "magnetic_order": "ferromagnetic", "kind_of_order_is_decided_in_this_method": false}, "notes_on_the_results": {"notes": ["The remaining notes are on the crystal's structure and ground state.", "The magnetic order is undecided, since the lowest states are too close to rank with confidence.", "The gap depends on the order: in r²SCAN+U+rVV10 and on the same k-points, another state, with opposed spins and no net moment, has a gap that is 0.11 eV wider."], "on_the_method": {"known_error": "We have no test on magnets or on bands as narrow as its holes', whose masses depend strongly on the functional and the U, and whose real carriers often hop as small polarons."}}, "run_times": {"this_property": ["r²SCAN+U+rVV10 single point with band energies, 6 runs (9 atoms, 392 k-points, spin-polarised): from 12 s (bands at 74 k-points) to 27 s (bands at 320 k-points) on 16 vCPUs (AMD EPYC), summing to 2.0 min.", "BoltzTraP2, band interpolation and Boltzmann transport (9 atoms, 5 bands, 410 irreducible k-points): 10 s on 4 vCPUs (Intel Xeon).", "Together these used 33 vCPU-minutes."]}}